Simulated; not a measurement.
{"formula": "EuSe", "space_group": "Fm-3m", "property": "the optical frequencies, with the atoms that move in each", "method": {"name": "lattice dynamics at Γ, starting from the crystal as relaxed in r²SCAN+D3", "program": "our DFT code", "run_in": "r²SCAN+D3", "as_run": ["Our DFT code calculated the vibrations at Γ from displacements in r²SCAN+D3, for the relaxed crystal, in its magnetic order."], "in_general": "The harmonic frequencies at the zone centre of the primitive cell are calculated in the ground state's own method and magnetic order, for a metal or an insulator. They leave out the longitudinal shift, anharmonicity and the rest of the zone, so they can't show that a crystal is stable. Against 15 or more crystals' measurements, r²SCAN's and HSE06's highest frequency was typically 2 or 3% off, more if soft. Our DFT code gives the force constants, or VASP the forces on displaced atoms, from which our own scripts take them. The scripts impose the crystal's symmetry and the acoustic sum rule, and find the modes.", "caveats": ["The ground state's runs didn't search the filling of the open d or f shell, so a state of lower energy, perhaps with a gap, may have been missed."]}, "notes": ["Our DFT code calculated the vibrations at Γ from displacements in r²SCAN+D3, for the relaxed crystal, in its magnetic order."], "structure": {"cell": {"a": 6.079}, "sites": [["Eu", "4a", 0, 0, 0], ["Se", "4b", 0.5, 0.5, 0.5]], "relaxed_in": "r²SCAN+D3", "starting_structure": "a measured one from the Crystallography Open Database"}, "values": {"lowest_optical_vibration_at_Γ_in_cm⁻¹": 140, "highest_vibration_at_Γ_without_the_longitudinal_shift_in_cm⁻¹": 140}, "notes_on_the_results": {"notes": ["Optical vibrations at Γ in cm⁻¹: 140 (×3). Its kinetic energy is 66% Se and 34% Eu.", "Each element's frequency in cm⁻¹, if one of its atoms moved in every primitive cell, all in step, with the other atoms held, as a root mean square over sites and directions: Eu 82 and Se 114. The root mean square of all the frequencies at Γ, with the three acoustic ones as zero, is 99 cm⁻¹."]}, "run_times": {"this_calculation": ["Our DFT code, r²SCAN+D3 finite-difference Γ-point phonons with their ground state (2 atoms, 15×15×15 k-mesh, spin-polarised): 24 s on 16 vCPUs (Intel Xeon)."]}}